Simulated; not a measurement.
{"material": "amorphous SiO₂/largely crystalline HfO₂ with an oxide layer of 75% Ba and 25% La", "family": "dipole layers between amorphous silica and largely crystalline hafnia", "design": {"dopant": "Ba", "codopant": "La", "share": 25}, "added_cations_1e14_per_cm2": {"Ba": 5.44, "La": 1.81}, "method": "Learned potentials made this structure. NEP89 quenched the two films, and PET-MAD relaxed them, and then, with every mass set to 25 u, melted the middle of the stack at 5000 K, held it at 3200 K for 4.5 ps, cooled it to 1400 K in 9 ps and then to 100 K, and relaxed it. r²SCAN at 500 eV (PAW, Γ point, dipole correction) then relaxed it for up to 12 steps, towards 0.12 eV/Å. Atoms tagged 0 stayed where the potentials put them, and those tagged 2 moved as one body. The undoped stacks' and crystalline oxides' values were calculated beforehand in the DFT code, with the same PAW files. A threshold shift is the vacuum step of a blank, which is the same stack with a layer of HfO₂, less this stack's.", "check_against_measurements": "This method missed its check: for six elements, differences between mean shifts were 0.32 V off, where 0.25 was allowed and predicting no change gives 0.44. That supports a large change's direction, and not its size. The other quantities are unchecked. No measured shift was compared for Ba.", "limits": "There is no silicon channel, gate metal or fixed charge, and the layer was put at the interface by hand. The potentials have no explicit long-range electrostatics. PET-MAD's energies favour large dipoles more than r²SCAN's do, so it probably exaggerates differences between layers. The slab's free faces can set its gap. The melt's height is fixed by an assumed volume for each oxide, which the added thickness mostly repeats.", "note": "This is one small glass. Its step scatters from glass to glass by 0.6 to 1.2 V, depending on the layer, so only the mean of many is a prediction. A state's shares are as the DFT code divides it among the atoms, and another division would give other shares.", "zero_of_the_shifts": "The blank only adds HfO₂ to HfO₂, which should shift nothing, yet its vacuum step lies 0.26 ± 0.05 V from that of the stack with no layer, for an unknown cause. So the zero of these shifts is unsure by about that much, and those from the blank were mostly more negative than the measured ones.", "threshold_shift_of_all_cells_V": {"mean": -1.266, "standard_error": 0.076, "cells": 128, "mean_from_the_stack_with_no_layer": -1.001}, "r2SCAN": {"vacuum_step_hafnia_less_silica_eV": -0.068, "slab_gap_eV": 4.075, "highest_filled_state_shares": {"Si": 0.0, "O": 0.95, "Hf": 0.05, "La": 0.0, "Ba": 0.0}, "lowest_empty_state_shares": {"Si": 0.17, "O": 0.66, "Hf": 0.02, "La": 0.03, "Ba": 0.13}, "threshold_shift_V": -1.44, "largest_force_left_eV_per_angstrom": 0.115, "dopants": {"Ba": {"effective_coordination_number": 4.99, "oxygen_bond_angstrom": 2.652, "share_of_its_oxygens_on_Si": 0.61, "share_of_its_oxygens_on_Hf": 0.61}, "La": {"effective_coordination_number": 4.77, "oxygen_bond_angstrom": 2.362, "share_of_its_oxygens_on_Si": 0.73, "share_of_its_oxygens_on_Hf": 0.36}}, "Si_O_Si_bridges": 39, "oxygens_on_one_Si": 18, "O_O_bonds": 0}, "structure_from_the_learned_potentials": {"cell_angstrom": [10.5, 10.5, 30.0], "elements": "Si O O O O O O Si O Si O O Si O Si Si O O O O O O O Si O Si Si Si O Si O O Si O Si O O O Si Si O O O O O O Si Si O O O O O O Si Si O O O O O Si Si O O O O Si O Si O Si O Hf Hf O Hf Hf Hf O O Hf Hf O O Hf Hf O Hf O O O O O O O Hf O Hf Hf O O O Hf O O O O O O Hf O O Hf O O O Hf O O O Hf O O O Hf O Hf O O O O O O O Hf Hf O Hf Hf O O O O O La Ba Ba O O O Ba O O O Ba O O Ba La Ba", "tags": "00010101010100010110011010101001110000010110100111100011001011001011111012222121222122121121212221111221221122111111122222211221112121211221211111111111111111111", "positions_angstrom": [[4.192, 7.309, 6.379], [10.113, 2.678, 7.055], [5.676, 0.878, 5.257], [3.776, 4.791, 16.911], [7.445, 2.252, 6.762], [7.559, 8.481, 14.439], [2.158, 2.069, 6.533], [6.803, 8.114, 13.058], [2.629, 6.923, 6.151], [1.696, 1.832, 16.224], [1.363, 6.406, 8.479], [3.31, 2.922, 10.823], [7.486, 5.762, 8.713], [6.693, 7.176, 8.6], [5.198, 10.013, 6.076], [8.328, 0.318, 9.865], [8.448, 8.192, 6.512], [7.4, 5.214, 10.195], [9.332, 5.127, 11.845], [10.499, 6.681, 6.112], [5.989, 3.708, 5.389], [4.69, 0.21, 11.704], [1.523, 5.613, 11.024], [3.377, 1.341, 7.329], [2.22, 8.081, 10.329], [1.363, 6.176, 6.851], [0.136, 0.91, 11.806], [5.959, 2.256, 6.139], [6.707, 4.121, 12.369], [1.162, 3.162, 7.215], [6.44, 9.789, 7.097], [4.375, 6.201, 14.648], [2.288, 6.565, 9.877], [9.308, 0.259, 11.111], [8.837, 1.728, 7.359], [5.156, 6.067, 6.019], [8.263, 9.516, 8.915], [6.666, 4.734, 7.759], [5.213, 7.354, 9.217], [0.266, 3.037, 13.977], [4.788, 8.552, 5.472], [2.838, 8.475, 14.301], [4.068, 6.241, 9.902], [4.737, 2.256, 7.239], [6.753, 0.546, 10.234], [1.644, 3.34, 8.77], [6.424, 5.077, 6.165], [5.895, 9.916, 11.067], [10.171, 2.083, 12.812], [3.188, 6.852, 18.601], [9.665, 3.131, 15.137], [8.926, 6.031, 8.03], [8.643, 1.626, 8.967], [3.774, 10.405, 6.745], [2.615, 5.63, 17.63], [7.702, 5.243, 11.856], [4.245, 7.67, 7.976], [7.83, 5.786, 5.664], [5.177, 8.206, 13.255], [1.404, 4.589, 6.528], [7.081, 9.293, 11.987], [0.348, 5.652, 12.237], [8.938, 6.659, 6.519], [8.978, 0.225, 6.747], [0.921, 10.293, 12.628], [2.813, 1.052, 8.826], [0.835, 4.419, 13.269], [2.245, 2.257, 9.852], [1.038, 1.512, 10.622], [4.258, 7.794, 14.62], [7.304, 6.709, 12.457], [8.029, 9.513, 7.305], [6.121, 9.526, 18.946], [9.573, 1.508, 24.317], [4.325, 9.342, 23.216], [0.826, 7.902, 24.74], [6.074, 1.506, 24.317], [0.79, 2.998, 19.452], [9.573, 6.758, 24.316], [4.401, 9.888, 21.041], [2.575, 8.225, 22.923], [7.823, 9.344, 23.219], [2.574, 6.754, 24.313], [7.727, 4.292, 21.067], [0.821, 5.462, 24.682], [0.824, 4.091, 23.214], [9.654, 5.775, 20.59], [7.819, 5.464, 24.689], [2.383, 0.289, 20.635], [0.783, 9.587, 21.032], [7.825, 2.656, 24.743], [7.781, 9.49, 21.067], [6.074, 2.977, 22.928], [0.923, 6.799, 20.557], [7.825, 7.906, 24.743], [4.323, 7.903, 24.742], [7.822, 4.094, 23.217], [2.876, 9.625, 19.066], [9.306, 1.778, 16.769], [6.283, 0.328, 20.582], [9.208, 9.606, 18.981], [2.574, 2.974, 22.922], [4.322, 2.653, 24.741], [4.421, 8.361, 19.459], [7.819, 0.215, 24.692], [9.562, 0.255, 22.732], [7.93, 1.556, 20.85], [5.075, 8.454, 15.902], [0.826, 2.653, 24.741], [2.569, 0.25, 22.731], [6.04, 5.624, 20.595], [7.823, 6.808, 20.861], [7.792, 7.86, 17.127], [6.927, 9.247, 16.194], [1.67, 2.515, 14.673], [4.306, 4.431, 21.017], [0.593, 0.608, 16.169], [0.824, 9.341, 23.215], [9.573, 8.229, 22.928], [6.069, 0.254, 22.731], [0.821, 0.212, 24.684], [4.324, 4.092, 23.214], [2.57, 5.5, 22.73], [9.546, 1.722, 18.831], [5.989, 7.02, 19.022], [6.074, 6.755, 24.316], [6.068, 5.503, 22.73], [7.841, 8.123, 19.3], [0.856, 2.84, 17.27], [9.359, 6.83, 18.868], [4.324, 0.212, 24.687], [2.182, 4.61, 18.894], [6.075, 8.228, 22.928], [2.672, 1.978, 19.594], [9.562, 5.504, 22.73], [7.753, 3.058, 19.385], [9.534, 0.312, 20.545], [9.574, 2.979, 22.928], [2.574, 1.505, 24.314], [2.609, 5.744, 20.658], [4.324, 5.461, 24.686], [4.249, 7.054, 20.957], [9.615, 4.243, 19.238], [0.636, 1.548, 20.821], [6.052, 1.77, 19.235], [4.261, 2.877, 18.308], [9.621, 5.269, 16.792], [3.585, 4.192, 13.397], [7.989, 3.195, 17.287], [3.222, 1.664, 16.596], [5.301, 8.636, 10.216], [6.066, 5.754, 16.693], [0.348, 7.033, 12.988], [8.062, 0.354, 16.179], [6.224, 4.409, 18.96], [5.717, 2.983, 10.191], [0.915, 4.291, 21.103], [1.403, 6.222, 16.782], [0.837, 8.399, 18.35], [2.917, 9.251, 12.046], [0.157, 8.881, 14.574]]}, "structure_after_r2SCAN": {"cell_angstrom": [10.5, 10.5, 30.0], "elements": "Si O O O O O O Si O Si O O Si O Si Si O O O O O O O Si O Si Si Si O Si O O Si O Si O O O Si Si O O O O O O Si Si O O O O O O Si Si O O O O O Si Si O O O O Si O Si O Si O Hf Hf O Hf Hf Hf O O Hf Hf O O Hf Hf O Hf O O O O O O O Hf O Hf Hf O O O Hf O O O O O O Hf O O Hf O O O Hf O O O Hf O O O Hf O Hf O O O O O O O Hf Hf O Hf Hf O O O O O La Ba Ba O O O Ba O O O Ba O O Ba La Ba", "tags": "00010101010100010110011010101001110000010110100111100011001011001011111012222121222122121121212221111221221122111111122222211221112121211221211111111111111111111", "positions_angstrom": [[4.192, 7.309, 6.379], [10.113, 2.678, 7.055], [5.676, 0.878, 5.257], [4.183, 4.047, 16.497], [7.445, 2.252, 6.762], [7.564, 8.293, 14.473], [2.158, 2.069, 6.533], [6.773, 8.031, 13.11], [2.629, 6.923, 6.151], [1.994, 1.377, 15.879], [1.363, 6.406, 8.479], [3.225, 2.828, 10.879], [7.486, 5.762, 8.713], [6.693, 7.176, 8.6], [5.198, 10.013, 6.076], [8.257, 0.32, 9.861], [8.448, 8.192, 6.512], [7.467, 5.185, 10.184], [9.424, 5.183, 11.881], [10.499, 6.681, 6.112], [5.989, 3.708, 5.389], [4.581, 0.066, 11.79], [1.569, 5.501, 10.962], [3.377, 1.341, 7.329], [2.312, 7.997, 10.423], [1.363, 6.176, 6.851], [0.136, 0.797, 11.656], [5.959, 2.256, 6.139], [6.872, 4.052, 12.375], [1.162, 3.162, 7.215], [6.44, 9.789, 7.097], [4.582, 6.054, 14.846], [2.328, 6.516, 9.877], [9.228, 0.188, 11.107], [8.837, 1.728, 7.359], [5.156, 6.067, 6.019], [8.263, 9.516, 8.915], [6.666, 4.734, 7.759], [5.213, 7.354, 9.217], [0.445, 2.827, 13.814], [4.788, 8.552, 5.472], [2.943, 8.271, 14.648], [4.112, 6.178, 9.849], [4.737, 2.256, 7.239], [6.685, 0.519, 10.279], [1.644, 3.34, 8.77], [6.424, 5.077, 6.165], [5.831, 9.875, 11.132], [10.263, 2.054, 12.59], [3.816, 6.249, 18.082], [9.893, 2.758, 15.011], [8.926, 6.031, 8.03], [8.643, 1.626, 8.967], [3.774, 10.405, 6.745], [3.116, 4.969, 17.302], [7.792, 5.227, 11.837], [4.245, 7.67, 7.976], [7.83, 5.786, 5.664], [5.169, 8.076, 13.408], [1.404, 4.589, 6.528], [7.005, 9.261, 12.078], [0.494, 5.572, 12.234], [8.938, 6.659, 6.519], [8.978, 0.225, 6.747], [0.897, 10.185, 12.498], [2.813, 1.052, 8.826], [0.927, 4.31, 13.272], [2.198, 2.215, 9.842], [0.935, 1.39, 10.407], [4.396, 7.641, 14.866], [7.303, 6.681, 12.395], [8.029, 9.513, 7.305], [6.642, 9.03, 18.555], [10.054, 0.901, 24.066], [4.806, 8.734, 22.964], [1.308, 7.295, 24.489], [6.555, 0.899, 24.066], [1.254, 2.42, 19.192], [10.054, 6.15, 24.064], [4.896, 9.258, 20.737], [3.056, 7.618, 22.672], [8.304, 8.737, 22.968], [3.056, 6.147, 24.062], [8.157, 3.697, 20.838], [1.302, 4.854, 24.431], [1.305, 3.484, 22.963], [10.213, 5.212, 20.347], [8.3, 4.857, 24.438], [2.848, -0.327, 20.376], [1.26, 9.0, 20.791], [8.306, 2.049, 24.492], [8.243, 8.89, 20.788], [6.556, 2.37, 22.676], [1.484, 6.207, 20.233], [8.307, 7.298, 24.492], [4.805, 7.295, 24.49], [8.304, 3.487, 22.966], [3.31, 9.006, 18.793], [9.668, 1.341, 16.594], [6.757, -0.257, 20.351], [9.754, 9.039, 18.719], [3.056, 2.367, 22.671], [4.803, 2.046, 24.49], [4.882, 7.767, 19.094], [8.3, -0.392, 24.44], [10.043, -0.352, 22.481], [8.39, 0.954, 20.617], [5.288, 8.218, 16.141], [1.308, 2.046, 24.49], [3.051, -0.357, 22.48], [6.522, 5.064, 20.366], [8.367, 6.2, 20.622], [8.252, 7.384, 16.897], [7.182, 8.906, 16.453], [1.86, 2.211, 14.401], [4.8, 3.834, 20.814], [0.862, 0.191, 15.793], [1.306, 8.734, 22.964], [10.054, 7.622, 22.676], [6.551, -0.354, 22.48], [1.302, -0.396, 24.433], [4.805, 3.484, 22.963], [3.052, 4.893, 22.479], [9.975, 1.185, 18.618], [6.545, 6.518, 18.833], [6.556, 6.147, 24.065], [6.549, 4.896, 22.478], [8.41, 7.536, 19.084], [1.241, 2.325, 17.028], [9.917, 6.303, 18.634], [4.806, -0.396, 24.436], [2.767, 3.994, 18.628], [6.556, 7.62, 22.677], [3.118, 1.34, 19.264], [10.043, 4.897, 22.479], [8.163, 2.502, 19.194], [10.026, -0.266, 20.296], [10.055, 2.371, 22.676], [3.056, 0.898, 24.063], [3.119, 5.104, 20.425], [4.805, 4.853, 24.435], [4.683, 6.465, 20.594], [10.079, 3.695, 19.012], [1.121, 0.963, 20.557], [6.472, 1.207, 19.041], [4.696, 2.212, 17.961], [9.975, 4.841, 16.575], [3.692, 4.04, 13.731], [8.33, 2.7, 17.125], [3.53, 1.143, 16.164], [5.323, 8.594, 10.237], [6.427, 5.328, 16.519], [0.643, 6.946, 12.997], [8.436, -0.108, 16.065], [6.613, 3.867, 18.74], [5.631, 3.014, 10.297], [1.41, 3.697, 20.839], [1.839, 5.474, 16.508], [1.374, 7.841, 17.832], [2.886, 8.992, 12.346], [-0.278, 8.823, 14.341]]}, "run_times": ["melt and quench of 2 cells with the learned potential PET-MAD, 64 runs (161 atoms): 2,527 to 5,559 s each on 4 vCPUs (AMD EPYC, Intel Xeon).", "r²SCAN relaxation, 128 runs (161 atoms): 138 to 1,475 s each on 16 vCPUs (AMD EPYC, Intel Xeon).", "HSE06 single point, 4 runs (161 atoms): 414 to 770 s each on 16 vCPUs (AMD EPYC, Intel Xeon)."]}